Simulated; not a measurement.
{"formula": "Rb3VS3", "space_group": "P2_1/c", "property": "electric field gradients and quadrupole couplings", "method": {"name": "r²SCAN+rVV10", "program": "dft", "known_error": "In our tests on 74 crystals, none a known magnet or with a U, 83 quadrupole couplings lay typically 10% from the measured ones, but small ones can be far off, and in four salts with nearly degenerate d orbitals Fe's Mössbauer splittings were mostly 1.6 to 3 times too large."}, "notes": ["The gradients are for atoms at rest. Vzz is the tensor's principal value of largest size. A coupling is the size of eQVzz/h, for the isotope's tabulated quadrupole moment Q (Stone, IAEA, INDC(NDS)-0833, 2021). A site's number counts its element's sites in the structure's order.", "The gradients are those of the magnetic state, whose order, uneven filling of the orbitals or slight distortion can give a site a gradient or an asymmetry that the structure's symmetry forbids. Where it makes a site's atoms differ, the largest is given. An NQR line leaves out the hyperfine field of that order, which would split it.", "The remaining notes are on the crystal's structure and ground state.", "Without a U, the gap in r²SCAN+rVV10 of a compound with moments on an open d shell can be several times too narrow.", "r²SCAN+rVV10 can choose the wrong magnetic order, or give one to a crystal that really has none."], "values": {"sites": {"Rb1": {"Vzz_1e21_V_per_m2": 2.72, "asymmetry": 0.33, "isotope": "87Rb", "quadrupole_coupling_size_MHz": 8.78, "highest_NQR_line_MHz": 4.47}, "Rb2": {"Vzz_1e21_V_per_m2": 6.12, "asymmetry": 0.52, "isotope": "87Rb", "quadrupole_coupling_size_MHz": 19.8, "highest_NQR_line_MHz": 10.3}, "Rb3": {"Vzz_1e21_V_per_m2": -3.94, "asymmetry": 0.56, "isotope": "87Rb", "quadrupole_coupling_size_MHz": 12.7, "highest_NQR_line_MHz": 6.69}, "V": {"Vzz_1e21_V_per_m2": -2.75, "asymmetry": 0.46, "Vzz_axis": "at 81° to its shortest bond (to S)", "isotope": "51V", "quadrupole_coupling_size_MHz": 3.46, "highest_NQR_line_MHz": 0.726}, "S1": {"Vzz_1e21_V_per_m2": 1.53, "asymmetry": 0.75, "isotope": "33S", "quadrupole_coupling_size_MHz": 2.57, "highest_NQR_line_MHz": 1.4}, "S2": {"Vzz_1e21_V_per_m2": 0.98, "asymmetry": 0.72, "isotope": "33S", "quadrupole_coupling_size_MHz": 1.64, "highest_NQR_line_MHz": 0.888}, "S3": {"Vzz_1e21_V_per_m2": 1.26, "asymmetry": 0.7, "isotope": "33S", "quadrupole_coupling_size_MHz": 2.11, "highest_NQR_line_MHz": 1.14}}}, "structure": {"cell": {"a": 7.908, "b": 12.934, "c": 10.309, "beta": 126.89}, "sites": [["Rb", "4e", 0.1032, 0.1398, 0.4847], ["Rb", "4e", 0.1372, 0.0757, 0.8842], ["Rb", "4e", 0.3734, 0.6853, 0.5728], ["V", "4e", 0.4392, 0.0545, 0.3495], ["S", "4e", 0.1483, 0.1578, 0.1946], ["S", "4e", 0.3644, 0.6124, 0.883], ["S", "4e", 0.3815, 0.5499, 0.2582]], "relaxed_in": "r²SCAN+rVV10", "starting_structure": "a calculated one from the Alexandria database"}, "ground_state": {"method": "r²SCAN+rVV10", "program": "dft", "energy_above_hull_meV_per_atom": 0, "magnetic_order": "antiferromagnetic"}, "notes_on_the_results": {"notes": ["By Löwdin's projections, V's d orbitals hold 3.69 electrons, and dxy + dx²−y² − (dxz + dyz)/2 − dz² is −0.31, with z along the axis of Vzz. These counts move charge from anions to cations, so they compare only between sites with like neighbours, and to about 0.03 electron. A positive imbalance makes Vzz more positive, but uneven p orbitals, which aren't counted, often outweigh it."]}, "run_times": {"this_property": ["r²SCAN+rVV10 single point with electric field gradients (28 atoms, 48 k-points, spin-polarised): 2.0 min on 16 vCPUs (Intel Xeon).", "r²SCAN+rVV10 single point (28 atoms, 48 k-points, spin-polarised): 2.6 min on 16 vCPUs (Intel Xeon).", "Together these used 74 vCPU-minutes."]}}